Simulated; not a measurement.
{"formula": "MoN2", "space_group": "P6_3/mmc", "property": "Seebeck coefficient against doping and temperature", "of": {"carriers": "electrons"}, "method": {"name": "Boltzmann equation at a constant relaxation time, on r²SCAN's bands with spin–orbit coupling", "program": "The DFT code and BoltzTraP2 26.3.1", "known_error": "In our only tests with gaps over 1 eV in r²SCAN, on three oxides and TiCoSb, whose gaps reach 2.2 eV, it fell short of all 14 measured coefficients, typically by a third."}, "notes": ["BoltzTraP2 interpolated the bands from 159 k-points that symmetry leaves distinct, and misses further points near the edges by about 2 meV.", "Each mass is that of one parabolic band with as many electrons and the same conductivity or Seebeck coefficient. Those are of the electrons alone, and count the undoped crystal's own among them.", "The values without an axis are for grains of all orientations side by side.", "While one sign of carrier conducts, the coefficient depends on how the relaxation time changes with energy, and not on its length. The second set of values has scattering in proportion to the density of states, which in doped crystals missed measurements by more, nearly always falling short, and sometimes had the wrong sign.", "Doping only moves the Fermi level in the static crystal's bands, which is crude at 10²¹ per cm³. Phonon drag and polarons are left out, and whether the crystal can be so doped or so heated isn't calculated.", "The remaining notes are on the crystal's structure and ground state.", "The gap in r²SCAN is typically 20 to 30% too narrow, by our tests."], "caution": "Some of these results are doubtful; see the notes after them.", "structure": {"cell": {"a": 2.912, "c": 7.715}, "sites": [["Mo", "2c", "1/3", "2/3", 0.25], ["N", "4e", 0, 0, 0.0893]], "relaxed_in": "r²SCAN", "starting_structure": "a calculated one from the Open Quantum Materials Database"}, "values": {"net_doping_per_cm3": [1e+18, 1e+19, 1e+20, 1e+21], "seebeck_coefficient_microvolt_per_K": {"300 K": [-615, -421, -254, -134], "600 K": [-774, -577, -382, -201], "900 K": [-680, -629, -433, -240]}, "seebeck_coefficient_with_scattering_by_density_of_states_microvolt_per_K": {"300 K": [-481, -287, -117, -70], "600 K": [-642, -444, -258, -135], "900 K": [-188, -532, -347, -184]}, "seebeck_coefficient_by_axis_microvolt_per_K": {"a": {"300 K": [-662, -468, -305, -154], "600 K": [-807, -609, -412, -218], "900 K": [-692, -647, -450, -252]}, "c": {"300 K": [-584, -389, -215, -104], "600 K": [-731, -533, -340, -171], "900 K": [-656, -596, -401, -215]}}, "conductivity_over_relaxation_time_1e18_per_ohm_m_s": {"300 K": [0.023, 0.23, 2.2, 22], "600 K": [0.022, 0.22, 2.2, 22], "900 K": [0.025, 0.22, 2.2, 22]}, "conductivity_over_relaxation_time_by_axis_1e18_per_ohm_m_s": {"a": {"300 K": [0.014, 0.14, 1.4, 20], "600 K": [0.019, 0.19, 2.0, 22], "900 K": [0.025, 0.22, 2.2, 23]}, "c": {"300 K": [0.041, 0.41, 3.8, 26], "600 K": [0.029, 0.28, 2.8, 24], "900 K": [0.027, 0.24, 2.4, 22]}}, "undoped_seebeck_coefficient_microvolt_per_K": {"600 K": 394, "900 K": 231}, "undoped_seebeck_coefficient_with_scattering_by_density_of_states_microvolt_per_K": {"600 K": 856, "900 K": 589}, "undoped_seebeck_coefficient_by_axis_microvolt_per_K": {"a": {"600 K": 461, "900 K": 237}, "c": {"600 K": 278, "900 K": 221}}, "undoped_conductivity_over_relaxation_time_1e18_per_ohm_m_s": {"600 K": 0.00018, "900 K": 0.015}, "undoped_conductivity_over_relaxation_time_by_axis_1e18_per_ohm_m_s": {"a": {"600 K": 0.00017, "900 K": 0.015}, "c": {"600 K": 0.00019, "900 K": 0.015}}, "undoped_carriers_of_each_sign_per_cm3": {"600 K": 2400000000000000.0, "900 K": 2.2e+17}, "fermi_level_above_the_conduction_band_bottom_eV": {"300 K": [-0.1, -0.04, 0.03, 0.12], "600 K": [-0.29, -0.17, -0.05, 0.09], "900 K": [-0.5, -0.33, -0.15, 0.05]}, "conductivity_mass_in_electron_masses": {"300 K": [1.2, 1.2, 1.3, 1.3], "600 K": [1.3, 1.3, 1.3, 1.3], "900 K": [1.3, 1.3, 1.3, 1.3]}, "seebeck_mass_in_electron_masses": {"300 K": [2.6, 2.6, 3.3, 5.2], "600 K": [4.4, 4.4, 4.5, 4.9], "900 K": [4.5, 4.5, 4.5, 4.5]}, "highest_power_factor_over_relaxation_time_1e10_W_per_m_K2_s": {"300 K": 39, "600 K": 91, "900 K": 130}, "doping_at_that_power_factor_per_cm3": {"300 K": 1e+21, "600 K": 1e+21, "900 K": 1e+21}, "seebeck_coefficient_at_that_power_factor_microvolt_per_K": {"300 K": -134, "600 K": -201, "900 K": -240}, "gap_of_these_bands_eV": 1.13}, "ground_state": {"method": "r²SCAN", "program": "dft", "energy_above_hull_meV_per_atom": 32, "magnetic_order": "none"}, "notes_on_the_results": {"notes": ["The undoped crystal's own electrons and holes change the coefficient by 10 μV/K or more up to 10¹⁸ per cm³ at 900 K, and the second set's often at heavier doping and lower temperature too. Those values hang on the gap, and on giving electrons and holes the same relaxation time. r²SCAN usually makes a gap too narrow. HSE06 gives these bands a gap of 1.50 eV.", "The bands have a gap of 1.13 eV, against a gap of 1.24 eV without spin–orbit coupling.", "Within 0.3 eV of their bottom, the conduction bands have minima at Γ (one valley), at a point near k = (0.36, 0.28, 0) (6 valleys, 0.09 eV higher), at Γ (one valley, 0.14 eV higher) and at H (2 valleys, 0.14 eV higher). Here k is in the reciprocal axes of the conventional cell. Valleys with a barrier of under 15 meV between them count as one.", "The undoped values hang on the gap, and the coefficient above all on the assumption that electrons and holes have the same relaxation time. At 600 K they hold only for a perfect crystal, since a real one's defects can outnumber so few carriers. At 600 K the coefficient can be tens of μV/K off, since the sums count no state over 18 kT from the Fermi level. At 300 K the gap is too wide for the sums to give them.", "The highest power factor is sought among the dopings of 10¹⁷ to 10²¹ per cm³ that give the coefficient the carriers' own sign, and leave the Fermi level within 0.5 eV of the gap. At 300, 600 and 900 K it is still rising at one of those limits."]}, "run_times": {"this_property": ["r²SCAN+SOC single point with band energies, 2 runs (6 atoms, 192 k-points): 8 s (bands at 28 k-points) and 10 s (bands at 63 k-points) on 4 vCPUs (AMD EPYC).", "r²SCAN+SOC single point with band energies (6 atoms, 192 k-points, bands at 108 k-points): 6 s on 16 vCPUs (AMD EPYC).", "BoltzTraP2, band interpolation and Boltzmann transport (6 atoms, 6 bands, 159 irreducible k-points): 7 s on 4 vCPUs (AMD EPYC).", "BoltzTraP2, band interpolation and search for valleys (6 atoms, 6 bands, 159 irreducible k-points): 4 s on 4 vCPUs (AMD EPYC).", "Together these used 3.5 vCPU-minutes."]}}